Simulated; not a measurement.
{"formula": "MgCdO2", "space_group": "R3m", "property": "effective masses", "method": {"name": "r²SCAN without spin–orbit coupling or phonons, as the bare bands' conductivity masses, averaged over each edge's carriers at 300 K", "program": "The DFT code and BoltzTraP2 26.3.1"}, "notes": ["A carrier's mass is the harmonic mean over directions.", "The distance to the next band is the least at one k-point, among the states within 0.1 eV of the edge.", "The remaining notes are on the crystal's structure and ground state.", "The gap of an oxide of Zn, Cd, In or tetravalent Sn in r²SCAN is often half the real one."], "caution": "Some of these results are doubtful; see the notes after them.", "structure": {"cell": {"a": 3.37, "c": 17.02}, "sites": [["Mg", "3a", 0, 0, 0], ["Cd", "3a", 0, 0, 0.4965], ["O", "3a", 0, 0, 0.3676], ["O", "3a", 0, 0, 0.8858]], "relaxed_in": "r²SCAN", "starting_structure": "a calculated one from the Alexandria database"}, "values": {"electron_mass_mₑ": 0.26, "electron_density_of_states_mass_mₑ": 0.25, "effective_density_of_conduction_states_at_300_K_per_cm3": 3.2e+18, "conduction_bottom_at": "Γ", "distance_to_the_next_conduction_band_eV": "over 5", "hole_mass_mₑ": 2.3, "hole_masses_by_direction_mₑ": {"in the ab plane": 1.6, "along c": 26}, "hole_density_of_states_mass_mₑ": 5.6, "effective_density_of_valence_states_at_300_K_per_cm3": 3.4e+20, "valence_top_at": "Γ", "distance_to_the_next_valence_band_eV": 0.0}, "ground_state": {"method": "r²SCAN", "program": "dft", "energy_above_hull_meV_per_atom": 153, "magnetic_order": "none"}, "notes_on_the_results": {"notes": ["Electrons, whose edge lies at Γ: 0.26 mₑ in all directions. Their density-of-states mass, with all bands and valleys, is 0.25 mₑ. At the edge's own wavevector, the next band lies 5.59 eV higher. Among the states within 0.1 eV of the edge, that vertical distance falls to about 5.32 eV.", "Two bands meet at the valence top, to within 5 meV.", "The gap of these bands, 1.22 eV, is well under HSE06's with spin–orbit coupling, 2.16, so a light band's mass is probably too light.", "The remaining notes are on the crystal's structure and ground state.", "Another structure of this formula, one from OQMD in space group R-3m, lies 95 meV per atom below the crystal."], "on_the_method": {"known_error": "These bands' gap is far from HSE06's, which our tests don't cover, and a light band's mass can then be off by a factor of two or more."}}, "run_times": {"this_property": ["r²SCAN single point with band energies, 6 runs (4 atoms, 196 k-points): from 7 s (bands at 143 k-points) to 13 s (bands at 320 k-points) on 4 vCPUs (AMD EPYC), summing to 54 s.", "BoltzTraP2, band interpolation and Boltzmann transport (4 atoms, 3 bands, 481 irreducible k-points): 53 s on 4 vCPUs (AMD EPYC).", "Together these used 7.1 vCPU-minutes."]}}